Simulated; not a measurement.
{"material": "amorphous Hf₂Si₂O₅N₂", "defect": "W in place of Hf", "method": "These results are calculated by density functional theory, in the hybrid HSE06 unless a key names another functional. The film is modelled by 6 periodic cells, with no surface, which were chosen from 12 for a low energy, a wide gap and few dangling bonds. First the learned potential PET-MAD-S 1.6 quenched them from the melt at about 70 K/ps, with springs to keep hot anions from pairing. r²SCAN then aged each by keeping whichever of over 100 local disturbances lowered it, and r²SCAN+rVV10 relaxed it to zero stress. Plain r²SCAN then relaxed its atoms once more. Each site is a random Hf atom of a cell. The film only relaxes about the defect, and isn't melted or annealed with it, so an impurity that was there during growth may be bonded otherwise. Our plane-wave PAW DFT code relaxed each charge at fixed volume and spin, first in r²SCAN (500 eV) from distorted starts and from the neighbouring charges' structures, and then in HSE06 (450 eV) from the best of those, at Γ. Spin–orbit coupling and zero-point motion are left out. Charged cells have Kumagai and Oba's correction, and vertical levels that of Gake et al., both in our own code, with the film's dielectric constants from perturbation theory in r²SCAN, at Γ in one to three of its cells.", "known_error": "In our tests, mostly on vacancies, H and main-group guests in oxides and nitrides, a site's thermodynamic level in HSE06 moved by 0.05 eV in VASP at the same structures (root mean square), by 0.2 in a cell four times as large, and by 0.2 with 60% more starts, which moved a mean of six sites by 0.1. Most hardly moved, and a few by 1 eV or more. Those starts moved HSE06's vertical levels by 0.4 eV, and formation energies in both HSE06 and r²SCAN by 0.2, apart from two sites in Si₃N₄. Where we compared them, HSE06's gaps of such cells lay from about 1.5 eV under measured ones (SiO₂ and AlN) to about 1 over (Nb₂O₅), so whether a level near an edge is in a real film's gap isn't settled.", "check_against_measurements": "We found no measured level of an identified defect in an amorphous nitride. In HSE06, eleven vertical levels in amorphous oxides were 0.9 eV from measured absorption, photoemission and detrapping energies (root mean square), which misses our bar of 0.6, though an absorption also has the attraction that these leave out. The error in a change was 1.2 eV, against 2.1 for predicting none. HSE06's thermodynamic levels in two silicate glasses failed against redox potentials in melts: under 80% of pairs were in order, and changes were worse than predicting none. A melt compensates each charge and these cells don't, and the errors follow the defect's charge, by about 1 eV for each unit.", "definitions": "A level is the Fermi level at which two relaxed charges are equal in energy, whatever barrier lies between them. A vertical level keeps the atoms of its first charge, and has no attraction between electron and hole. Each method's edges are its own highest filled and lowest empty levels of the same cell with nothing added. They can be tail states, and they and the film's own traps can lie on the miscoordinated atoms that a fast quench leaves. U is the level at which a charge gains an electron less that at which it loses one. It is given only at sites where every carrier is on or beside the defect, and the spin on the W changes in both steps with no bond between anions made or broken, so its mean needn't be the difference of the mean levels. A carrier counts as spread if under about half of it lies in a sphere of 15 atoms' volume. So small a cell can't hold a shallow, hydrogen-like state. A state with no unpaired electron is spin-restricted. Each method has its own state of each charge, which is the lowest that it found, except that one with a spread carrier has to be 0.7 eV lower to count, and one with a carrier trapped elsewhere 0.5 eV. Charges that weren't tried can be lower, as the film itself can trap further carriers. A bond is any contact within 0.45 Å of the covalent radii's sum that no third atom bridges at over 80°. Formation energies have the Fermi level at the method's own valence edge, and exchange atoms with bcc W and hcp Hf. They leave out what the glass itself gained, where undoing the defect shows a gain. If the W held all the change, its formal valence would be the charge plus 4. An atom's spin or share is that in its Voronoi cell.", "charges_tried": ["+2", "+1", "0", "−1"], "site": "4 of 6", "place_angstrom": [0.69, 7.73, 10.58], "bonds_of_the_Hf_that_was_there_in_r2scan": "O at 1.95, O at 2.01, N at 2.04, O at 2.10, N at 2.26 Å", "the_host_cells_atoms_by_number_of_bonds_in_r2scan": {"Hf": {"5": 7, "6": 10, "7": 2, "9": 1}, "N": {"3": 12, "4": 8}, "O": {"2": 21, "3": 29}, "Si": {"4": 19, "5": 1}}, "structure_before_relaxing_made_from_the_r2scan_host": {"lattice_angstrom": [[10.876, -0.064, -0.208], [-0.064, 11.077, -0.252], [-0.207, -0.256, 11.695]], "positions_angstrom": {"Hf1": [4.78, 10.76, 4.33], "Hf2": [4.6, 4.97, 7.13], "Hf3": [8.33, 6.34, 6.22], "Hf4": [5.16, 3.08, 9.85], "Hf5": [0.09, 10.51, 6.63], "Hf6": [8.18, 7.62, 2.85], "Hf7": [7.34, 10.61, 2.22], "Hf8": [6.65, -0.38, 10.93], "Hf9": [1.3, 1.28, 0.93], "Hf10": [2.22, 3.99, 10.44], "Hf11": [4.92, 8.63, 1.07], "Hf12": [3.78, 6.69, 9.64], "Hf13": [10.32, 2.46, 8.62], "Hf14": [10.52, 0.1, 3.29], "Hf15": [7.01, 2.77, 0.82], "Hf16": [1.5, 6.82, 6.31], "Hf17": [8.03, 11.08, 7.68], "Hf18": [4.77, 5.28, 1.6], "Hf19": [4.99, 7.99, 6.64], "N20": [1.23, 8.74, 6.93], "N21": [5.94, 4.15, 11.49], "N22": [5.22, 6.91, -0.14], "N23": [10.38, 5.94, 6.03], "N24": [1.42, 2.44, 9.31], "N25": [2.34, 0.2, 10.92], "N26": [2.92, 3.88, 3.04], "N27": [2.6, 6.42, 4.58], "N28": [2.5, 8.68, 9.62], "N29": [9.64, 3.83, 10.02], "N30": [3.97, 4.68, 9.17], "N31": [8.99, 10.16, 6.06], "N32": [3.35, 6.75, 7.4], "N33": [7.63, 6.15, 10.36], "N34": [4.21, 8.77, 4.86], "N35": [0.73, 7.76, 0.91], "N36": [2.93, 9.2, 0.6], "N37": [7.1, 5.98, 1.68], "N38": [9.95, 5.52, 0.33], "N39": [0.99, 3.45, 0.55], "O40": [4.41, 1.54, 3.95], "O41": [8.0, 5.79, 4.16], "O42": [3.06, 1.56, 1.74], "O43": [8.05, 7.36, 7.91], "O44": [10.43, 0.84, 11.08], "O45": [8.97, 2.98, 0.71], "O46": [1.92, 6.05, 10.22], "O47": [5.91, 6.26, 6.28], "O48": [10.16, 6.56, 9.58], "O49": [6.83, 10.48, 4.31], "O50": [2.95, 5.06, 0.72], "O51": [0.26, 1.72, 2.59], "O52": [1.83, -0.13, 8.32], "O53": [3.73, 4.13, 5.65], "O54": [3.91, 1.2, 8.81], "O55": [4.19, 7.27, 2.45], "O56": [6.6, 0.81, 1.16], "O57": [8.64, 1.17, 3.49], "O58": [5.48, 5.11, 3.51], "O59": [5.2, 10.19, 2.43], "O60": [0.64, 0.15, 5.17], "O61": [4.99, 0.52, 6.43], "O62": [2.11, 8.69, 3.16], "O63": [3.95, 9.69, 7.68], "O64": [9.67, 3.47, 4.57], "O65": [7.55, 3.47, 2.97], "O66": [4.72, 9.78, 11.01], "O67": [9.97, 7.06, 2.67], "O68": [0.77, 10.41, 1.72], "O69": [10.16, 0.51, 8.09], "O70": [6.14, -0.03, 8.81], "O71": [5.58, 7.3, 8.75], "O72": [7.81, 8.03, 4.84], "O73": [7.32, 2.53, 5.41], "O74": [7.0, 8.71, 1.55], "O75": [5.14, 3.16, 1.84], "O76": [10.6, 3.35, 6.96], "O77": [6.58, 9.43, 6.66], "O78": [10.43, 9.32, 10.37], "O79": [1.26, 4.31, 5.27], "O80": [3.6, 2.69, 10.92], "O81": [8.03, 4.54, 6.93], "O82": [9.02, 9.62, 2.91], "O83": [6.49, 1.7, 10.66], "O84": [7.12, 8.82, 10.09], "O85": [5.87, 3.34, 7.69], "O86": [8.47, -0.17, 9.84], "O87": [0.91, 5.44, 2.44], "O88": [8.6, 10.68, 0.28], "O89": [8.11, 2.01, 7.83], "Si90": [10.18, 3.81, 0.02], "Si91": [-0.07, 6.49, 1.67], "Si92": [9.51, 10.56, 10.77], "Si93": [2.67, 4.69, 4.55], "Si94": [1.86, 4.35, 1.74], "Si95": [8.36, 2.63, 4.15], "Si96": [4.78, 0.11, 7.95], "Si97": [7.03, 5.05, 3.13], "Si98": [7.62, 9.53, 5.4], "Si99": [3.04, 9.82, 10.88], "Si100": [2.33, 9.36, 8.07], "Si101": [9.25, 5.5, 10.38], "Si102": [1.62, 9.0, 1.64], "Si103": [3.32, 7.76, 3.81], "Si104": [7.16, 7.45, 9.27], "Si105": [10.62, 4.28, 5.64], "Si106": [7.31, 3.11, 6.94], "Si107": [6.72, 6.01, -0.08], "Si108": [2.34, 1.04, 9.47], "Si109": [3.94, 2.45, 2.72], "W110": [0.69, 7.73, 10.58]}}, "gap_in_hse06_ev": 4.31, "gap_in_r2scan_ev": 3.32, "levels": [{"charges": "+2/+1", "above_valence_edge_in_hse06_ev": 1.83, "below_conduction_edge_in_hse06_ev": 2.48, "above_valence_edge_in_r2scan_ev": 1.35}, {"charges": "+1/0", "above_valence_edge_in_hse06_ev": 2.83, "below_conduction_edge_in_hse06_ev": 1.48, "above_valence_edge_in_r2scan_ev": 2.27}, {"charges": "0/−1", "above_valence_edge_in_hse06_ev": 4.16, "below_conduction_edge_in_hse06_ev": 0.15, "above_valence_edge_in_r2scan_ev": 3.34}], "vertical_levels": [{"from_charge": "+2", "to_charge": "+1", "above_valence_edge_in_hse06_ev": 2.76, "below_conduction_edge_in_hse06_ev": 1.55}, {"from_charge": "+1", "to_charge": "+2", "above_valence_edge_in_hse06_ev": 0.92, "below_conduction_edge_in_hse06_ev": 3.39}, {"from_charge": "+1", "to_charge": "0", "above_valence_edge_in_hse06_ev": 3.78, "below_conduction_edge_in_hse06_ev": 0.53}, {"from_charge": "0", "to_charge": "+1", "above_valence_edge_in_hse06_ev": 1.89, "below_conduction_edge_in_hse06_ev": 2.42}, {"from_charge": "−1", "to_charge": "0", "above_valence_edge_in_hse06_ev": 2.12, "below_conduction_edge_in_hse06_ev": 2.19}], "u_by_charge_in_hse06_ev": {"+1": 1.01, "0": 1.33}, "states_in_hse06": [{"charge": "+2", "unpaired_electrons": 0, "lowest_of_the_charges_tried_at_fermi_levels": "below 1.83 eV", "formation_energy_in_r2scan_ev": 2.57, "correction_included_in_hse06_ev": 0.45, "bonds_of_the_added_W": "O at 1.84, N at 1.88, O at 1.90, O at 1.90, N at 2.10, N at 2.39 Å", "unpaired_electrons_tried_in_either_method": [0], "starts": {"HSE06": 1, "r²SCAN": 6}, "largest_force_ev_per_angstrom": 0.025, "relaxed_positions_of_atoms_that_moved_over_0.15_angstrom": {"N29": [9.8, 3.96, 10.01], "N36": [2.76, 9.05, 0.43], "O46": [1.87, 6.21, 10.36], "O48": [10.32, 6.75, 9.9], "O78": [10.64, 9.25, 10.44], "O86": [8.54, -0.37, 9.78], "W110": [0.87, 7.78, 10.77]}}, {"charge": "+1", "unpaired_electrons": 1, "carriers": "on or beside the defect", "lowest_of_the_charges_tried_at_fermi_levels": "above 1.83 eV and below 2.83 eV", "formation_energy_in_r2scan_ev": 3.92, "correction_included_in_hse06_ev": 0.08, "bonds_of_the_added_W": "N at 1.87, O at 1.89, O at 1.97, O at 1.98, N at 2.17, N at 2.57 Å", "atoms_with_most_spin": [{"atom": "W110", "spin": 0.73}], "unpaired_electrons_tried_in_either_method": [1], "starts": {"HSE06": 1, "r²SCAN": 6}, "largest_force_ev_per_angstrom": 0.008, "relaxed_positions_of_atoms_that_moved_over_0.15_angstrom": {"N29": [9.77, 3.94, 10.0], "O48": [10.26, 6.75, 9.79], "O78": [10.54, 9.25, 10.46], "O86": [8.51, -0.32, 9.8], "W110": [0.84, 7.74, 10.78]}}, {"charge": "0", "unpaired_electrons": 2, "carriers": "on or beside the defect", "lowest_of_the_charges_tried_at_fermi_levels": "above 2.83 eV and below 4.16 eV", "formation_energy_in_r2scan_ev": 6.19, "bonds_of_the_added_W": "O at 1.92, N at 1.97, O at 2.01, O at 2.10, N at 2.17, N at 2.66 Å", "atoms_with_most_spin": [{"atom": "W110", "spin": 1.45}, {"atom": "O78", "spin": 0.11, "from_the_added_atom_angstrom": 2.0, "bonds": "Si at 1.58, W at 2.01 Å"}], "other_minima": [{"uncorrected_energy_over_this_in_hse06_ev": 0.07, "unpaired_electrons": 2}, {"uncorrected_energy_over_this_in_hse06_ev": 0.52, "unpaired_electrons": 0}], "unpaired_electrons_tried_in_either_method": [0, 2], "starts": {"HSE06": 3, "r²SCAN": 11}, "largest_force_ev_per_angstrom": 0.042, "relaxed_positions_of_atoms_that_moved_over_0.15_angstrom": {"O48": [10.23, 6.74, 9.73], "W110": [0.83, 7.78, 10.69]}}, {"charge": "−1", "unpaired_electrons": 1, "carriers": "on or beside the defect", "lowest_of_the_charges_tried_at_fermi_levels": "above 4.16 eV", "formation_energy_in_r2scan_ev": 9.53, "correction_included_in_hse06_ev": 0.19, "bonds_of_the_added_W": "O at 1.86, O at 1.94, O at 2.10, N at 2.11, N at 2.27 Å", "atoms_with_most_spin": [{"atom": "W110", "spin": 0.77}], "other_minima": [{"uncorrected_energy_over_this_in_hse06_ev": -0.43, "unpaired_electrons": 3, "carriers": "some trapped elsewhere in the film"}], "unpaired_electrons_tried_in_either_method": [1, 3], "starts": {"HSE06": 3, "r²SCAN": 16}, "largest_force_ev_per_angstrom": 0.032, "relaxed_positions_of_atoms_that_moved_over_0.15_angstrom": {"Hf19": [4.83, 8.03, 6.63], "N26": [3.0, 4.01, 3.0], "N28": [2.68, 8.6, 9.93], "N35": [1.0, 7.87, 0.56], "N36": [3.16, 9.45, 0.91], "N38": [10.08, 5.61, 0.17], "O41": [8.14, 5.8, 4.05], "O44": [10.46, 0.68, 11.17], "O46": [1.81, 6.0, 10.07], "O48": [10.13, 6.52, 9.33], "O52": [1.65, -0.32, 8.57], "O54": [3.79, 1.09, 8.83], "O56": [6.75, 0.85, 1.19], "O59": [5.34, 10.25, 2.48], "O61": [4.87, 0.4, 6.49], "O62": [1.97, 8.56, 3.12], "O63": [3.81, 9.58, 7.79], "O66": [4.83, 9.81, 11.14], "O67": [10.11, 7.27, 2.33], "O78": [10.32, 9.18, 10.24], "O79": [1.17, 4.25, 5.04], "O87": [1.05, 5.63, 2.25], "Si91": [0.13, 6.67, 1.38], "Si96": [4.66, -0.03, 8.01], "Si99": [3.15, 9.84, 11.08], "Si100": [2.05, 9.11, 8.38], "Si108": [2.27, 0.92, 9.56], "W110": [0.6, 7.71, 10.16]}}]}